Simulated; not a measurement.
{"formula": "La4O4BrCl3", "space_group": "P4mm", "property": "Bader charges", "method": {"name": "r²SCAN, with Bader's analysis of the density", "program": "our DFT code", "known_error": "In our tests on over 100 crystals, our DFT code's and VASP's mean charges of an element differed by 0.01 e in the median, and by about 0.3 e at most, in perchlorates, where our DFT code's match a calculation with all the electrons."}, "notes": ["A Bader charge is not an oxidation state: in a salt it's usually smaller, and in an alloy it also counts how the atoms share the space.", "Our own script averages the atoms' charges, and gives any maximum of the density on a bond between two like atoms of a non-metal or metalloid to those atoms.", "The remaining notes are on the crystal's structure and ground state.", "The gap in r²SCAN is typically 20 to 30% too narrow, by our tests."], "structure": {"cell": {"a": 4.124, "c": 14.239}, "sites": [["La", "1a", 0, 0, 0], ["La", "1a", 0, 0, 0.4871], ["La", "1b", 0.5, 0.5, 0.1696], ["La", "1b", 0.5, 0.5, 0.6571], ["O", "2c", 0.5, 0, 0.0855], ["O", "2c", 0.5, 0, 0.5727], ["Br", "1a", 0, 0, 0.7639], ["Cl", "1a", 0, 0, 0.2656], ["Cl", "1b", 0.5, 0.5, 0.3938], ["Cl", "1b", 0.5, 0.5, 0.9049]], "relaxed_in": "r²SCAN", "starting_structure": "a calculated one from the Materials Project"}, "values": {"mean_charges_e": {"La": 2.12, "O": -1.34, "Br": -0.75, "Cl": -0.79}, "mean_basin_volumes_Å3": {"La": 19.2, "O": 12.9, "Br": 31.7, "Cl": 27.3}}, "ground_state": {"method": "r²SCAN", "program": "our DFT code", "energy_above_hull_meV_per_atom": 3, "magnetic_order": "none"}, "run_times": {"this_property": ["Our DFT code, r²SCAN single point with Bader charges (12 atoms, 243 k-points): 29 s on 4 vCPUs (Intel Xeon)."]}}